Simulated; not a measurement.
{"formula": "Ag2CdSiS4", "space_group": "Pmn2_1", "property": "point defect", "of": {"defect": "Cd on Ag's site"}, "method": {"name": "HSE06 supercell at one k-point, with the atoms held where r²SCAN left them after a search in PBEsol, and corrected for its size", "program": "VASP 6.6.1, with our DFT code for the band gap and the permittivities, and pydefect 0.10.1 for the correction", "known_error": "This sort of defect wasn't checked systematically, but donors' levels deeper than 0.1 eV were 0.3 eV from measured ones on average, and anion vacancies' 0.5 eV."}, "notes": ["Charges from +1 to −1 were calculated, in a supercell of 48 atoms whose images lie 9.7 Å apart. There, at one mean-value k-point, away from Γ, VASP relaxed nine defect structures with PBEsol, and then, with r²SCAN, the best at each charge that the defect held. A relaxation stops, often at its first step in the second functional, once it is predicted to gain under 4 meV more in the first or 8 meV in the second, and that gain is counted. One that runs out of steps may have up to 50 meV left. The size correction (after Kumagai and Oba) uses a static permittivity of 8.1 to 9.3 by axis.", "A DX centre isn't ruled out, since the search has missed that deep state of charge −1 in other such donors. Only the nearest neighbours are listed, so longer bonds may be left out.", "A shallow level's depth isn't the hybrid's own, since the model takes its mass and permittivity from the study in r²SCAN.", "The remaining notes are on the crystal's structure and ground state.", "r²SCAN puts Cu's and Ag's filled d levels too high, so such a compound's gap is typically 0.6 to 1.1 eV too narrow, and can close."], "values": {"host_band_gap_eV": 2.2, "stable_charges": [1, 0], "transition_levels": [{"charges": "+1/0", "above_valence_band_eV": 2.16, "below_conduction_band_eV": 0.04, "kind": "shallow donor"}]}, "structure": {"cell": {"a": 7.649, "b": 7.043, "c": 6.607}, "sites": [["Ag", "4b", 0.2397, 0.1732, 0], ["Cd", "2a", 0, 0.3631, 0.4813], ["Si", "2a", 0, 0.6766, 0.9833], ["S", "2a", 0, 0.3945, 0.8677], ["S", "2a", 0, 0.6814, 0.3056], ["S", "4b", 0.2263, 0.828, 0.8799]], "relaxed_in": "r²SCAN", "starting_structure": "a calculated one from the Materials Cloud three-dimensional crystals database, as copied in the data set Massive Atomic Diversity"}, "ground_state": {"method": "r²SCAN", "program": "our DFT code", "energy_above_hull_meV_per_atom": 0, "magnetic_order": "none"}, "notes_on_the_results": {"notes": ["VASP then ran HSE06 on three of the defect's structures and on the perfect cell, with the atoms held. Those are the states that were stable in r²SCAN or might become so, and the hybrid hasn't tested any other charge. The valence-band top is the perfect cell's highest level, moved by r²SCAN's step from its k-point to the true top, and the gap of 2.2 eV is HSE06's by our DFT code.", "As the Fermi level rises through the gap, the defect's charge goes from +1 to 0. (+1/0) is shallow: no deeper state of its electron was found, and a hydrogen-like model with a calculated band mass of 0.23 free-electron masses binds it by roughly 0.04 eV. No negative state was found to be stable in the gap (though the crossing (+1/−1) lies only 0.17 eV inside the conduction band).", "Counting from the valence-band top, the study from r²SCAN's energies, in the same gap, has (+1/0) shallow, about 0.04 eV from the conduction-band bottom by a hydrogen-like model.", "At a charge of +1, it has 4 S at 2.55 Å, where Ag had 4 S at 2.52 to 2.58 Å."]}, "run_times": {"this_property": ["Our DFT code, r²SCAN single point (16 atoms, 36 k-points): 16 s on 4 vCPUs (AMD EPYC).", "Our DFT code, HSE06 single point (16 atoms, 36 k-points): 73 s on 16 vCPUs (AMD EPYC).", "Our DFT code, r²SCAN single point with band energies (16 atoms, 54 k-points, bands at 4 k-points): 20 s on 4 vCPUs (AMD EPYC).", "Our DFT code, r²SCAN DFPT Γ-point phonons, permittivity and Born charges with their ground state (16 atoms, 48 k-points, further k-points of its own for the field's response): 98 s on 16 vCPUs (AMD EPYC).", "pydefect, finite-size charge corrections, 10 runs: 2 to 3 s each on 4 vCPUs, summing to 23 s.", "Its runs, timed or not, include those on the perfect crystal, and the semilocal search for the defect's structures."]}}